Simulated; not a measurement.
{"formula": "TiAlB4", "space_group": "Immm", "property": "optical response and colour of a metal", "method": {"name": "r²SCAN", "program": "dft", "known_error": "In our tests on 21 metals, its reflectance near 633 nm missed the measured one by 4 percentage points in the median, but by 19 to 28 in copper, TiN and AuAl₂, and in an earlier test by 38 in VN."}, "notes": ["The spectrum is that of independent particles, without local fields or spin–orbit coupling. The free electrons' damping isn't calculated, but taken as 0.1 eV. The transitions between bands are smeared by 0.1 eV, and their lifetimes, which would smooth peaks and dips, are left out.", "A reflectance is a flat surface's at normal incidence, and the colour is that of its mirror reflection in daylight. They and ε are means over polarisations. The film is free-standing and has that mean ε, and the sunlight is AM1.5G. The sphere is far smaller than the wavelength, and a value for a range is a mean over photon energy.", "The lowest plasmon is taken as the first energy at which ε₁ rises through zero with an ε₂ under 2, or under 5 if that zero is sharp."], "structure": {"cell": {"a": 3.003, "b": 5.163, "c": 6.573}, "sites": [["Ti", "2a", 0, 0, 0], ["Al", "2c", 0.5, 0.5, 0], ["B", "8l", 0, 0.3337, 0.2509]], "relaxed_in": "r²SCAN", "starting_structure": "a calculated one from the Alexandria database"}, "values": {"unscreened_plasma_energy_of_free_electrons_eV": 5.3, "least_unscreened_plasma_energy_over_polarisations_eV": 3.9, "polarisation_of_plasmon_and_onset": "along c", "lowest_plasmon_eV": null, "interband_onset_eV": null, "reflectance_percent": {"450 nm": 42, "550 nm": 50, "633 nm": 50, "650 nm": 50}, "permittivity_at_633_nm": {"ε1": 3.6, "ε2": 19}, "interband_ε2": {"0.5 eV": 18, "0.75 eV": 15, "1 eV": 13, "1.25 eV": 17, "1.5 eV": 20, "2 eV": 18, "3 eV": 15, "5 eV": 11}, "colour_CIELAB": {"L*": 76, "a*": -1, "b*": 7, "C*": 7}, "sunlight_absorbed_by_an_opaque_piece_percent": 47, "daylight_through_a_10_nm_film_percent": 27, "width_of_hyperbolic_range_eV": 0.0, "absorption_of_a_small_sphere_in_water_um2_per_um3": {"400 to 700 nm": 14, "700 to 1350 nm": 6.4}, "mean_interband_ε2_from_800_to_2500_nm": 16}, "ground_state": {"method": "r²SCAN", "program": "dft", "energy_above_hull_meV_per_atom": 56, "magnetic_order": "none"}, "notes_on_the_results": {"notes": ["The free electrons' plasma energy is 5.30 eV (3.9 along a, 5.7 along b and 6.0 along c). The plasmon is given for light polarised along c, where the crystal conducts best. That polarisation's ε₁ first rises through zero at 1.23 eV, but with an ε₂ of 18 that is too damped to count as a plasmon. That polarisation has no plasmon up to 21 eV.", "Up to 8 eV, the mean ε₂ of the transitions between bands has local peaks of 21 at 1.6 eV and 12 at 5.3 eV. For light polarised along c, the ε₂ of the transitions between bands is already over 1 at 0.3 eV, the lowest energy that is looked at, so no onset is given.", "At 633 nm, depending on the polarisation, it reflects 44% along a, 53% along b and 52% along c, a contrast of 9 points.", "The absorption of a small sphere of it in water has no strong, clear peak between 0.5 and 5 eV, but rises to 37 μm² per μm³ by 5 eV. The sphere's plasmon needs ε₁ near −3.5 and a small ε₂.", "From 4.39 eV to 5.45 eV, ε₁ is negative for one polarisation and positive for another, and that is the widest of several such stretches. But to count as hyperbolic it has to be larger in size than ε₂ in both, and no such range is 0.05 eV wide. Within that stretch it comes nearest at 4.64 eV, where ε is 5.9 + 10i along a, 6.4 + 9.3i along b and −3.6 + 12i along c."]}, "run_times": {"this_property": ["r²SCAN single point with independent-particle optics (6 atoms, 1,215 k-points, 38 bands, k·p interpolation between the k-points): 28 s on 4 vCPUs (AMD EPYC)."]}}